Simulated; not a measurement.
{"formula": "AuGeTe3", "space_group": "C2/m", "property": "electric field gradients and quadrupole couplings", "method": {"name": "r²SCAN+rVV10", "program": "dft", "known_error": "These runs use's own PAW data, which differ from the ground state's."}, "notes": ["The gradients are for atoms at rest. Vzz is the tensor's principal value of largest size. A coupling is the size of eQVzz/h, for the isotope's tabulated quadrupole moment Q (Stone, IAEA, INDC(NDS)-0833, 2021). A site's number counts its element's sites in the structure's order.", "Spin–orbit coupling is left out, which can move the gradients at and beside Au and Te. In our tests it moved some heavy elements' by next to nothing, and Bi's in Bi₂Se₃ by over half."], "caution": "Some of these results are doubtful; see the notes after them.", "structure": {"cell": {"a": 14.225, "b": 4.039, "c": 10.725, "beta": 95.62}, "sites": [["Au", "4i", 0.1348, 0, 0.3848], ["Ge", "4i", 0.4333, 0, 0.2191], ["Te", "4i", 0.1349, 0, 0.9195], ["Te", "4i", 0.3624, 0, 0.4433], ["Te", "4i", 0.3813, 0, 0.7826]], "relaxed_in": "r²SCAN+rVV10", "starting_structure": "a calculated one from the Alexandria database"}, "values": {"sites": {"Au": {"Vzz_1e21_V_per_m2": 19.7, "asymmetry": 0.49, "Vzz_axis": "at 86° to its shortest bond (to Te)", "isotope": "197Au", "quadrupole_coupling_size_MHz": 260, "highest_NQR_line_MHz": 135}, "Ge": {"Vzz_1e21_V_per_m2": -1.35, "asymmetry": 0.01, "isotope": "73Ge", "quadrupole_coupling_size_MHz": 6.38, "highest_NQR_line_MHz": 1.06}, "Te1": {"Vzz_1e21_V_per_m2": -61.3, "asymmetry": 0.2}, "Te2": {"Vzz_1e21_V_per_m2": -48.1, "asymmetry": 0.82}, "Te3": {"Vzz_1e21_V_per_m2": -16.6, "asymmetry": 0.89}}}, "ground_state": {"method": "r²SCAN+rVV10", "program": "dft", "energy_above_hull_meV_per_atom": 67, "magnetic_order": "none"}, "notes_on_the_results": {"notes": ["By Löwdin's projections in the DFT code, Au's d orbitals hold 9.64 electrons, and dxy + dx²−y² − (dxz + dyz)/2 − dz² is −0.21, with z along the axis of Vzz. These counts move charge from anions to cations, so they compare only between sites with like neighbours, and to about 0.03 electron. A positive imbalance makes Vzz more positive, but uneven p orbitals, which aren't counted, often outweigh it.", "The gradient at Au is less sure than the known error says. Those of linear gold(I) were 11 to 38% too small, and those of square-planar gold(III) up to 1.9 mm/s off, most of all where the measured one is near zero.", "At Ge, Te1, Te2 and Te3, a coarser mesh of k-points may change the gradient by up to a quarter, or by 0.04 × 10²¹ V/m² where it is small.", "Where the asymmetry is near 1, Vzz's sign and axis say little."]}, "run_times": {"this_property": ["r²SCAN+rVV10 single point with electric field gradients (10 atoms, 1,440 k-points): 2.1 min on 16 vCPUs (Intel Xeon).", "r²SCAN+rVV10 single point with electric field gradients on a coarser k-mesh as a check (10 atoms, 648 k-points): 44 s on 16 vCPUs (Intel Xeon).", "r²SCAN+rVV10 single point (10 atoms, 324 k-points): 19 s on 16 vCPUs (AMD EPYC).", "Together these used 50 vCPU-minutes."]}}